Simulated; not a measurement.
{"formula": "Rb2AgNbS4", "space_group": "Fddd", "property": "point defect", "of": {"defect": "S vacancy"}, "method": {"name": "DD-RSH-CAM supercell at one k-point, with the atoms held where r²SCAN+rVV10 left them after a search in PBEsol, and corrected for its size", "program": "VASP 6.6.1, with our DFT code for the band gap and the permittivities, and pydefect 0.10.1 for the correction", "known_error": "Seven anion vacancies' levels were 0.2 eV from measured ones on average."}, "notes": ["Charges from +2 to 0 were calculated, in a supercell of 48 atoms whose images lie 11.1 Å apart. There, at one mean-value k-point, away from Γ, VASP relaxed six defect structures with PBEsol, and then, with r²SCAN+rVV10, the best at each charge that the defect held. A relaxation stops, often at its first step in the second functional, once it is predicted to gain under 4 meV more in the first or 8 meV in the second, and that gain is counted. One that runs out of steps may have up to 50 meV left. The size correction (after Kumagai and Oba) uses a static permittivity of 5.6 to 7.9 by axis.", "VASP then ran DD-RSH-CAM on three of the defect's structures and on the perfect cell, with the atoms held. Those are the states that were stable in r²SCAN or might become so, and the hybrid hasn't tested any other charge. The valence-band top is the perfect cell's highest level, moved by r²SCAN's step from its k-point to the true top, and the gap of 4.2 eV is DD-RSH-CAM's by our DFT code. DD-RSH-CAM's share of exact exchange falls from 100% at short range to 25% at long range, which is the inverse of the crystal's electronic permittivity, and is half way between at 0.4 Å. Where a band edge is made of d levels whose shell isn't full, DD-RSH-CAM's gap can be far too wide: by 1 to 3 eV in the monoxides from MnO to NiO (Liu et al., 2020, J. Phys.: Condens. Matter 32, 015502). In our tests it is 0.7 eV too wide in TiO₂, whose shell is empty, and in LiCoO₂, whose cobalt has no moment, it is 6.5 eV where HSE06 gives 4.2.", "The remaining notes are on the crystal's structure and ground state.", "r²SCAN+rVV10 puts Cu's and Ag's filled d levels too high, so such a compound's gap is typically 0.6 to 1.1 eV too narrow, and can close."], "caution": "Some of these results are doubtful; see the notes after them.", "values": {"host_band_gap_eV": 4.22, "stable_charges": [1, 0], "further_charges_may_be_stable": true, "transition_levels": [{"charges": "+1/0", "above_valence_band_eV": 1.81, "below_conduction_band_eV": 2.41}]}, "structure": {"origin_choice": 2, "cell": {"a": 5.906, "b": 13.459, "c": 23.266}, "sites": [["Rb", "16g", 0.125, 0.125, 0.4443], ["Ag", "8a", 0.125, 0.125, 0.125], ["Nb", "8b", 0.125, 0.125, 0.625], ["S", "32h", 0.0917, 0.2737, 0.9322]], "relaxed_in": "r²SCAN+rVV10", "starting_structure": "a measured one from the Crystallography Open Database"}, "ground_state": {"method": "r²SCAN+rVV10", "program": "our DFT code", "energy_above_hull_meV_per_atom": 0, "magnetic_order": "none"}, "notes_on_the_results": {"notes": ["As the Fermi level rises through the gap, the defect's charge goes from +1 to 0. (+1/0) lies 1.81 eV above the valence-band top and 2.41 eV below the conduction-band bottom. No negative state was found to be stable in the gap.", "Counting from the valence-band top, the study from r²SCAN+rVV10's energies, in HSE06's gap of 3.1 eV, has (+1/0) at 1.06 eV. That puts (+1/0) 2.07 eV below HSE06's conduction-band bottom.", "At a charge of +1, with one unpaired electron and 81% of the atoms' spin on one Nb, its nearest Nb (at first 2.29 Å away) moves about 0.1 Å outwards, and its nearest Ag (at first 2.54 Å away) moves about 0.35 Å outwards. At a charge of 0, its nearest Nb (at first 2.29 Å away) moves about 0.25 Å outwards, and its nearest Ag (at first 2.54 Å away) moves about 0.45 Å inwards.", "At a charge of 0, DD-RSH-CAM leaves a force of 0.8 eV/Å, net of any in the perfect cell, on an atom, so that state might gain up to some tenths of an eV by relaxing.", "No run was made at a negative charge, since the search stops where PBEsol shows no level of the defect's own for more electrons, so such a state isn't ruled out."]}, "run_times": {"this_property": ["Our DFT code, r²SCAN DFPT permittivity and Born charges with their ground state (16 atoms, 40 k-points, further k-points of its own for the field's response): 16 s on 16 vCPUs (AMD EPYC).", "Our DFT code, RPA@r²SCAN dielectric matrix at one q-point with its ground state (16 atoms, 3 k-points, 1,929 empty bands, 150 eV screening cutoff): 88 s on 16 vCPUs (AMD EPYC).", "Our DFT code, DD-RSH-CAM single point (16 atoms, 24 k-points): 1.9 min on 16 vCPUs (AMD EPYC).", "Our DFT code, DD-RSH-CAM's screened stand-in single point with band energies (16 atoms, 24 k-points, bands at 2 k-points): 2.1 min on 16 vCPUs (AMD EPYC).", "Our DFT code, r²SCAN single point, 2 runs (16 atoms): 11 s (20 k-points) and 24 s (120 k-points) on 4 vCPUs (AMD EPYC).", "Our DFT code, r²SCAN single point with band energies (16 atoms, 20 k-points, bands at 64 k-points): 11 s on 16 vCPUs (AMD EPYC).", "Our DFT code, r²SCAN single point with band energies (16 atoms, 20 k-points, bands at 20 k-points): 22 s on 4 vCPUs (AMD EPYC).", "Our DFT code, HSE06 single point with band energies (16 atoms, 24 k-points, bands at 2 k-points): 3.4 min on 16 vCPUs (AMD EPYC).", "Our DFT code, r²SCAN single point with band energies (16 atoms, 75 k-points, bands at 4 k-points): 19 s on 4 vCPUs (AMD EPYC).", "Our DFT code, r²SCAN DFPT Γ-point phonons, permittivity and Born charges with their ground state (16 atoms, 40 k-points, further k-points of its own for the field's response): 55 s on 16 vCPUs (AMD EPYC).", "pydefect, finite-size charge corrections, 8 runs: 2 s each on 4 vCPUs, summing to 16 s.", "Its runs, timed or not, include those on the perfect crystal, and the semilocal search for the defect's structures."]}}